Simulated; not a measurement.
{"formula": "BiCuOTe", "space_group": "P4/nmm", "property": "relaxed structure and formation energy", "method": {"name": "r²SCAN", "program": "dft", "known_error": "On compounds other than oxides and halides in our tests, it missed measured formation enthalpies by 0.06 eV per atom and volumes by 1.6% on average. Its competing phases and elements may have used any of our builds. Put on one zero, their energies agreed within 0.13 meV per atom in nine of ten, but about one magnetic run in fifty ended in another state."}, "notes": ["A learned potential took the relaxation's first steps, and DFT finished it. No distortion of lower symmetry was looked for, except any that an order of spins or orbitals brings, so the crystal may be unstable against one.", "The hull is built from a list of measured and predicted phases of these elements, in the same method. Most of those were relaxed by a learned potential and then loosely by DFT, which in a few left the potential's cell as it was.", "In our tests the cohesive energies of 22 transition metals missed by 0.4 eV per atom on average, and a compound carries its elements' errors in proportion.", "Without spin–orbit coupling, which lowers free atoms of Tl, Pb, Bi and Po, the cohesive energy is too high.", "Our list of phases has no other structure of this formula, so none was compared.", "r²SCAN puts Cu's and Ag's filled d levels too high, so such a compound's gap is typically 0.6 to 1.1 eV too narrow, and can close."], "caution": "Some of these results are doubtful; see the notes after them.", "values": {"formation_energy_eV_per_atom": -0.599, "energy_above_hull_meV_per_atom": 24, "cohesive_energy_eV_per_atom": 3.42, "band_gap_eV": 0.06, "gap_is_direct": false, "least_direct_gap_eV": 0.36, "density_g_per_cm3": 8.84, "volume_Å3_per_atom": 19.54, "magnetic_order": "none", "formation_energy_with_spin_orbit_eV_per_atom": -0.497, "band_gap_with_spin_orbit_eV": 0.0, "states_at_fermi_level_with_spin_orbit_per_eV_per_atom": null, "dimensions_of_bonding": 3, "is_polar": false, "nearest_neighbours_Å": {"Bi–O": 2.35, "Cu–Te": 2.65}, "neighbours": {"Bi": "4 O at 2.35 Å and 4 Te at 3.42 Å [BiO₄Te₄ square antiprism]", "Cu": "4 Te at 2.65 Å and 4 Cu at 2.85 Å [CuTe₄ tetrahedron, angles 99 to 115°]", "O": "4 Bi at 2.35 Å", "Te": "4 Cu at 2.65 Å and 4 Bi at 3.42 Å"}, "shortest_distances_of_other_pairs_Å": {"Bi–Bi": 3.74}, "lowest_mixture_of_other_formulas": [{"formula": "Bi2O2Te", "space_group": "I4/mmm", "share_of_atoms": 0.625, "formation_energy_eV_per_atom": -0.953, "structure_is_from": "the Materials Project"}, {"formula": "Cu7Te4", "space_group": "P-3m1", "share_of_atoms": 0.344, "formation_energy_eV_per_atom": -0.081, "structure_is_from": "OQMD"}, {"formula": "Cu", "share_of_atoms": 0.031}], "energy_above_that_mixture_meV_per_atom": 24}, "measured": ["Measured: band gap 0.4 eV (approximate value).", "Measured: optical gap 0.4 eV (optical absorption)."], "structure": {"origin_choice": 2, "cell": {"a": 4.026, "c": 9.644}, "sites": [["Bi", "2c", 0.25, 0.25, 0.3741], ["Cu", "2a", 0.75, 0.25, 0], ["O", "2b", 0.75, 0.25, 0.5], ["Te", "2c", 0.25, 0.25, 0.8219]], "relaxed_in": "r²SCAN", "before_relaxation": {"source": "a calculated one from the Materials Project", "space_group": "P4/nmm", "origin_choice": 2, "cell": {"a": 4.061, "c": 9.624}, "sites": [["Bi", "2c", 0.25, 0.25, 0.3727], ["Cu", "2a", 0.75, 0.25, 0], ["O", "2b", 0.75, 0.25, 0.5], ["Te", "2c", 0.25, 0.25, 0.8196]]}}, "notes_on_the_results": {"notes": ["The values with spin–orbit coupling rest on a further run, with no atom moved. All the others leave it out. In our tests on four compounds of Pb, formation energies lay 0.12 eV per atom below measured enthalpies on average without the coupling, and 0.03 below with it. Its states at the Fermi level have no value with spin–orbit coupling, since the mesh of k-points doesn't resolve so few.", "With a gap as narrow as this crystal's, r²SCAN can put the wrong valley lowest, as it does in Ge.", "Through its 4 O and 4 Te, Bi shares faces with 4 Bi, edges with 4 Bi and 4 Cu, and corners with 4 Bi and 8 Cu. Through its 4 Te, Cu shares edges with 4 Bi and 4 Cu, and corners with 8 Bi and 4 Cu (Cu–Te–Cu 99°).", "The strongest bonds, judged by their lengths, form layers, but the longer bonds between those, of which the shortest is Bi–Te at 3.42 Å, add up to enough for the network to count as three-dimensional.", "The formation energy is relative to rhombohedral Bi, fcc Cu, O₂ molecules and trigonal Te.", "The relaxed crystal is itself among the listed phases, one from the Materials Project, and the Materials Project or the COD lists a sample in its space group.", "No lower state came from starting with parallel spins.", "The band gap is indirect, from a point near k = (0.33, 0, 0.5) to M. The least direct gap lies at Z. Here k is in the reciprocal axes of the conventional cell.", "With spin–orbit coupling it has no gap, as the valence and conduction bands overlap by at least 0.09 eV."]}, "run_times": {"relaxation_and_ground_state": ["r²SCAN single point, 5 runs (8 atoms): from 6 s (196 k-points, light settings) to 16 s (196 k-points, spin-polarised, light settings) on 4 vCPUs, summing to 44 s.", "r²SCAN relaxation, 2 runs (8 atoms): 11 s (256 k-points, 6 steps) and 29 s (576 k-points, 4 steps) on 4 vCPUs.", "r²SCAN single point with band energies, 3 runs (8 atoms, 294 k-points): from 7 s (bands at 26 k-points) to 14 s (bands at 149 k-points) on 4 vCPUs, summing to 33 s.", "r²SCAN+SOC single point with band energies (8 atoms, 192 k-points, bands at 12 k-points): 18 s on 4 vCPUs (AMD EPYC 9R45).", "r²SCAN+SOC single point with density of states (8 atoms, 147 k-points, 1,176-point k-mesh for the density of states): 60 s on 16 vCPUs (AMD EPYC).", "Together these used 25 vCPU-minutes."]}}